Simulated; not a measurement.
{"step": "AlI3* → AlI2* + I*", "face": "CoAl(110)", "about": "Part of a network of reactions for the thermal atomic layer deposition of CoAl on itself. The slab was cut from the crystal at rev-vdW-DF2's lattice (a = 2.839 Å), and is 6.2 Å thick, with its lowest 50% of atoms held and Al and Co outermost. It's the face that NiAl and RhAl have lowest in rev-vdW-DF2, and its surface energy is 5% above that of CoAl's own lowest, (210), at the middle of the film's range of chemical potentials. In rev-vdW-DF2's tests of this slab with Cl, CO and an adatom, a finer k-mesh than the energies' moved an energy of adsorption by up to 0.02 eV (0.8%), a wider cell (where the site was the same) by 0.006 eV (0.3%), and more held layers by 0.04 eV (1.9%), where the percentages are of those energies' mean size. The clean slab has no moment in rev-vdW-DF2, but r²SCAN+rVV10 has a magnetic state that is 41 meV an atom lower, which isn't used.", "method": "Plane-wave PAW DFT in our DFT code. rev-vdW-DF2 made the structures and vibrations, from starts that learned potentials proposed, and r²SCAN+rVV10, optB88-vdW and RPBE are single points on those structures. optB88-vdW is close kin to rev-vdW-DF2, so their agreement shows little, and RPBE has no dispersion, so it binds large fragments too weakly. A star marks what is adsorbed. Each fragment is alone in its cell on a clean face, where a film that grows is crowded and rough. Energies are electronic, with no zero-point energy unless they say so. The slab is Al32Co32, with its lowest 32 atoms held, in a cell of 0.91 nm² by 22.5 Å, with a dipole correction. Its k-mesh is 2×2 shifted for structures and 3×3 shifted for energies, which are extrapolated from a Gaussian smearing of 0.2 eV. Each energy had a search for lower electronic states. rev-vdW-DF2's also tested for a magnet, and the other methods have spin only where it found one. Wavenumbers are with the slab held still, so by the reduced mass the stretch of a bond to one of its atoms is too low, by up to about half where that atom is much the lighter. Reactants and products are each at their lowest found, and apart, from runs that aren't among those timed here. For a metal complex that any cycle doses, a whole silane, H2, O2, O3 and N2O, that is only among the forms in which it lands from the gas. Free molecules and solids were relaxed in rev-vdW-DF2 too, in cells and meshes of their own, and each method has one cutoff for them and the slab. Atoms count as bonded within 1.22 times the sum of their covalent radii plus 0.1 Å, and hollows of different stacking aren't told apart.", "search": "The learned potential PET-MAD began 18 scans and 40 guesses with the bonds half made, and refined the lowest, which it also tried at 24 other places. Another learned potential climbed from 32 copies of the lowest tops. DFT tried 2 of the lowest paths, and a lower one may exist. Moves between sites and conformers are taken to be faster than the step. One calculator jumped between all these structures, which is the likely cause of any warning on its trajectory's energy.", "known_errors": ["Against 15 barriers of small molecules on Ru, Rh, Ir and NiAl, derived from measurements (three are those of functionals that match molecular beams, one of them RPBE), the mean absolute error was 0.41 eV (46% of the mean size) in rev-vdW-DF2, 0.50 (55%) in r²SCAN+rVV10, 0.35 (39%) in optB88-vdW and 0.16 (18%) in RPBE. On average rev-vdW-DF2 put the 7 from the gas 0.56 eV (77%) too low, the 5 splittings on the surface 0.29 eV (31%) too low and the 3 recombinations 0.28 eV (22%) too high. In rev-vdW-DF2, 29 differences between them of over 0.2 eV (0.87 on average) were 58% off, and 86% had the right sign. So rev-vdW-DF2 missed our pass mark (0.2 eV and 25%, with differences under 50% off and 85% right in sign). RPBE met it. Trends between faces are barely tested. No measured case had a halogen, a precursor or a large ligand, or was on Mo or a silicide.", "In all 26 whole reactions that were checked against tabulated enthalpies (of metal halides, carbonyls and RuO₄), all four methods put the way from the gaseous precursor to the film too far uphill, by a mean 1.6 to 1.9 eV a molecule (47% to 57% of the mean size). Their spread doesn't show this error, and how it's shared among the steps is unknown.", "A random 162 steps were searched again on PET-MAD alone, about three times as hard and from another seed. In rev-vdW-DF2 its top was over 0.1 eV lower (about 14% of a typical barrier) in 24, and that much higher in 11. Only 10 of the lower ones were converged saddles that lead to the products, and those were at most 0.5 eV lower.", "As a test of the program alone, VASP made r²SCAN+rVV10 single points on the same structures for 1099 steps of smaller fragments without spin. Its barriers differed from our DFT code's by a mean 0.004 eV (0.6% of their mean size), and by at most 0.03."], "outcome": "The top is a saddle that was converged on DFT's forces, with a negative curvature along its mode. DFT relaxations from its two sides gave the structures before and after it. Those could stop at 0.05 eV/Å, so either may be a shelf and no true minimum.", "top_above_the_reactants_eV": {"rev-vdW-DF2": 0.13, "r²SCAN+rVV10": 0.19, "optB88-vdW": 0.08, "RPBE": 0.11, "range": "0.11 eV, 86% of their mean size (0.11 eV without RPBE)"}, "top_above_the_free_molecule_eV": {"rev-vdW-DF2": -3.43, "r²SCAN+rVV10": -3.71, "optB88-vdW": -3.27, "RPBE": -1.98, "range": "1.73 eV, 56% of their mean size (0.44 eV without RPBE)", "signs": "agree"}, "reaction_energy_eV": {"rev-vdW-DF2": -0.5, "r²SCAN+rVV10": -0.61, "optB88-vdW": -0.5, "RPBE": -0.59, "range": "0.11 eV, 20% of their mean size (0.11 eV without RPBE)", "signs": "agree"}, "rates": {"about": "By transition-state theory, at kT/h over the highest in free energy of the top and the two sides, with no tunnelling, diffusion or count of equivalent paths. Where two fragments meet, a constant is per site, and is to be multiplied by both coverages. The adsorbate's atoms vibrate harmonically on a rigid slab, with imaginary modes and those under 50 cm⁻¹ raised to that, which understates the entropy of what is loosely bound.", "°C": [200, 300, 400], "forward": {"rev-vdW-DF2_zero_point_change_to_the_top_eV": -0.01, "rev-vdW-DF2_prefactor_over_the_top_at_300_°C_per_s": "2.3e+12", "log10_rate_constant_per_s": {"rev-vdW-DF2": [11.1, 11.3, 11.5], "r²SCAN+rVV10": [10.4, 10.7, 11.0], "optB88-vdW": [11.5, 11.7, 11.8], "RPBE": [11.2, 11.4, 11.6], "range": [1.1, 1.0, 0.8], "range_without_RPBE": [1.1, 1.0, 0.8]}}, "backward": {"rev-vdW-DF2_zero_point_change_to_the_top_eV": -0.01, "rev-vdW-DF2_prefactor_over_the_top_at_300_°C_per_s": "2.0e+12", "log10_rate_constant_per_s": {"rev-vdW-DF2": [5.7, 6.9, 7.7], "r²SCAN+rVV10": [3.8, 5.3, 6.4], "optB88-vdW": [6.1, 7.2, 8.0], "RPBE": [4.9, 6.2, 7.1], "range": [2.3, 1.9, 1.6], "range_without_RPBE": [2.3, 1.9, 1.6]}}, "from_the_gas": {"about": "Of an ideal gas that is trapped at every collision, and then either leaves or takes this step, on 15 sites a nm².", "collisions_per_site_and_s_at_10_Pa": [4000.0, 3600.0, 3400.0], "log10_chance_per_collision": {"rev-vdW-DF2": [0.0, 0.0, 0.0], "r²SCAN+rVV10": [0.0, 0.0, 0.0], "optB88-vdW": [0.0, 0.0, 0.0], "RPBE": [0.0, 0.0, 0.0], "range": [0.0, 0.0, 0.0], "range_without_RPBE": [0.0, 0.0, 0.0]}}}, "in_rev-vdW-DF2": {"apart": {"AlI3*": "Al to 2 Al and 2 Co; I to 2 Al and 2 Co (×2)", "AlI2*": "Al to 2 Al and 2 Co; I to 2 Al and 2 Co", "I*": "I to 2 Al and 2 Co"}, "along_the_path": {"before": {"eV_against_the_top_on_the_structures_mesh": -0.09, "parting_Al1–I2_Å": 3.15, "bonded": "Al to 2 Al and 2 Co; I to 2 Al and 2 Co (×2)"}, "top": {"eV_against_the_top_on_the_structures_mesh": 0.0, "parting_Al1–I2_Å": 3.51, "bonded": "Al to 2 Al and 2 Co; I to 1 Al and 1 Co; I to 2 Al and 2 Co"}, "after": {"eV_against_the_top_on_the_structures_mesh": -0.06, "parting_Al1–I2_Å": 4.13, "bonded": "Al to 2 Al and 2 Co; I to 2 Al and 1 Co; I to 2 Al and 2 Co"}}, "at_the_top": {"bonds_to_the_slab_Å": {"Al1–Co(s)": [2.29, 2.45], "Al1–Al(s)": [2.8, 2.82], "I2–Co(s)": [2.55], "I2–Al(s)": [3.02], "I3–Co(s)": [2.56, 2.68], "I3–Al(s)": [3.03, 3.04]}, "own_bonds_Å": {"Al1–I4": 2.5}, "bader_charge_e": 0.02, "bader_charges_e": {"Al1": 1.42, "I2": -0.37, "I3": -0.34, "I4": -0.68}, "work_function_eV": {"clean": 5.0, "with_it": 4.98}, "d_band_centre_of_the_bonded_atoms_when_clean_eV": -0.72, "largest_move_of_a_slab_atom_Å": 0.21, "wavenumbers_cm-1": "18i 15 29 32 45 78 98 116 124 156 163 426", "structure_Å": "Al1 0.00 0.00 1.83; I2 -2.29 -2.61 2.32; I3 1.88 2.70 2.13; I4 0.10 0.01 4.33; Al(s) 1.81 -1.01 -0.06; Al(s) -1.58 1.39 -0.05; Co(s) -0.68 -0.93 -0.16; Co(s) 0.93 1.35 0.01; Al(s) -3.20 -0.92 -0.01; Co(s) -2.29 -3.25 -0.14; Al(s) 0.04 3.72 -0.06; Al(s) 3.46 1.30 -0.06; Co(s) 2.54 3.62 -0.17"}}, "doubts": ["Some of these results are doubtful; see the notes after them."], "notes_on_the_results": {"doubts": ["AlI2* is 0.52 eV higher in rev-vdW-DF2 in the lowest pose found with no bond past the usual limit.", "On PET-MAD the molecule broke as it landed in 92 of 112 tries, so it probably also has a faster way to split than this one."]}, "run_times": ["a search for a fragment's poses with the learned potential PET-MAD (68 atoms): 641 s on 16 vCPUs (AMD EPYC).", "a search for a step's saddles with the learned potential PET-MAD (68 atoms): 794 s on 16 vCPUs (AMD EPYC).", "rev-vdW-DF2 search for a saddle and its ends in our DFT code, with the learned potential PET-MAD choosing the steps (68 atoms): 384 s on 16 vCPUs (AMD EPYC).", "rev-vdW-DF2 relaxation of a slab in our DFT code (64 atoms): 17 s on 16 vCPUs (AMD EPYC).", "rev-vdW-DF2 single point on a slab in our DFT code, with a search for lower electronic states, 3 runs (64 to 68 atoms): 11 to 310 s each on 16 vCPUs (AMD EPYC).", "r²SCAN+rVV10 single point on a slab in our DFT code, with a search for lower electronic states, 2 runs (64 to 68 atoms): 62 to 122 s each on 16 vCPUs (AMD EPYC).", "optB88-vdW single point on a slab in our DFT code, with a search for lower electronic states, 2 runs (64 to 68 atoms): 23 to 40 s each on 16 vCPUs (AMD EPYC).", "RPBE single point on a slab in our DFT code, with a search for lower electronic states, 2 runs (64 to 68 atoms): 15 to 31 s each on 16 vCPUs (AMD EPYC, Intel Xeon).", "searches for saddles and their ends with a learned potential, and not DFT (68 atoms): 15 s on one shared H100.", "rev-vdW-DF2 force constants of an adsorbate by finite differences in our DFT code (68 atoms): 230 s on 16 vCPUs (AMD EPYC)."]}